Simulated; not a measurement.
{"formula": "Rb(H2SO4)(HSO4)", "space_group": "P2_1/c", "property": "spin–orbit splittings at the band edges", "method": {"name": "r²SCAN with spin–orbit coupling", "program": "dft", "known_error": "In our tests on 11 semiconductors with no atom heavier than tellurium, r²SCAN's split-off energies were typically 5% under the measured ones (in Carrier and Wei, arXiv:cond-mat/0403409), while its gaps are usually too narrow, and its spin splittings have had only one test against measurement (Sakano et al., arXiv:1205.3005)."}, "notes": ["The bands, and so the gap, were made self-consistent with spin–orbit coupling, with no atom moved.", "The crystal has an inversion, which with time reversal keeps every level twofold, so no band's spins are split.", "Coordinates of k are in the reciprocal axes of the conventional cell.", "The remaining notes are on the crystal's structure and ground state.", "The gap in r²SCAN is typically 20 to 30% too narrow, by our tests."], "values": {"r²SCAN_gap_without_the_coupling_eV": 6.58, "r²SCAN_gap_with_the_coupling_eV": 6.58, "valence_top_at": "near k = (0.08, 0, 0.33)", "conduction_bottom_at": "Γ", "valence_spin_splitting_meV": 0, "valence_spin_splitting_coefficient_α_eV_Å": 0, "conduction_spin_splitting_meV": 0, "conduction_spin_splitting_coefficient_α_eV_Å": 0}, "structure": {"cell": {"a": 7.361, "b": 12.419, "c": 7.914, "beta": 93.5}, "sites": [["Rb", "4e", 0.218, 0.0609, 0.1634], ["H", "4e", 0.1055, 0.7455, 0.6003], ["H", "4e", 0.33, 0.544, 0.113], ["H", "4e", 0.4747, 0.6549, 0.7574], ["S", "4e", 0.2466, 0.1124, 0.6792], ["S", "4e", 0.2526, 0.6984, 0.3222], ["O", "4e", 0.1056, 0.0734, 0.7804], ["O", "4e", 0.0861, 0.699, 0.1894], ["O", "4e", 0.178, 0.6526, 0.4728], ["O", "4e", 0.218, 0.2085, 0.5819], ["O", "4e", 0.2975, 0.0244, 0.5492], ["O", "4e", 0.3129, 0.69, 0.8477], ["O", "4e", 0.3942, 0.6316, 0.2538], ["O", "4e", 0.418, 0.122, 0.8023]], "relaxed_in": "r²SCAN", "starting_structure": "a calculated one from the Materials Project"}, "ground_state": {"method": "r²SCAN", "program": "dft", "energy_above_hull_meV_per_atom": 0, "magnetic_order": "none"}, "notes_on_the_results": {"notes": ["Without the coupling, neither edge is a threefold level that lies clear of the other bands, so no split-off energy is given."]}, "run_times": {"this_property": ["r²SCAN+SOC single point with band energies (56 atoms, 16 k-points, with a search for the band edges over many further k-points): 47 s on 16 vCPUs (AMD EPYC)."]}}